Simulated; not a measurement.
{"formula": "Bi2Se3", "space_group": "R-3m", "property": "sound speeds, the Debye temperature, and rough estimates of the thermal conductivity", "method": {"name": "Christoffel's equation for sound, starting from the crystal as relaxed in OFR2", "program": "VASP 6.6.1", "run_in": "OFR2", "by_quantity": ["Debye temperature, longitudinal speed of sound, transverse speed of sound: OFR2, from the elastic constants"], "in_general": "The elastic constants, from strained cells in the ground state's own method, give the speeds and the Debye temperature. Cahill's model gives the conductivity of a glass, and Slack's formula a rough one for the crystal, with no scattering calculated and the anharmonicity guessed from Poisson's ratio. In our test on 51 measured crystals, with r²SCAN's elastic constants, Slack's was typically off by a factor of 2.6, either way. The ground state's own program gives the stresses. Our own scripts fit the elastic constants to them, and apply the published formulas.", "caveats": ["OFR2 has no long-range dispersion forces, so any speed that rests on contacts between neutral layers, chains or molecules is unsure."]}, "notes": ["OFR2 has no long-range dispersion forces, so any speed that rests on contacts between neutral layers, chains or molecules is unsure."], "values": {"longitudinal_sound_speed_of_a_polycrystal_in_km/s": 2.69, "shear_sound_speed_of_a_polycrystal_in_km/s": 1.57, "Debye_mean_of_the_sound_speeds_in_km/s": 1.67, "highest_sound_speed_in_any_direction_in_km/s": 3.35, "lowest_sound_speed_in_any_direction_in_km/s": 1.26, "acoustic_impedance_of_a_polycrystal_in_MRayl": 20.4, "Debye_temperature_from_the_elastic_constants_in_K": 162, "least_lattice_thermal_conductivity_at_300_K_by_Cahill's_model_in_W/(m_K)": 0.34, "lattice_thermal_conductivity_at_300_K_by_Slack's_formula_in_W/(m_K)": 3.0}, "structure": {"cell": {"a": 4.127, "c": 29.168}, "sites": [["Bi", "6c", 0, 0, 0.3991], ["Se", "3a", 0, 0, 0], ["Se", "6c", 0, 0, 0.2142]], "relaxed_in": "OFR2", "starting_structure": "a measured one from the Crystallography Open Database"}, "notes_on_the_results": {"notes": ["Sound, from the elastic constants by VASP's OFR2: in a polycrystal 2.69 km/s lengthwise and 1.57 in shear, from a bulk modulus of 29.7 GPa, a shear modulus of 18.7 GPa and a density of 7.58 g/cm³. Its acoustic impedance is 20.4 MRayl.", "The three waves' speeds in km/s are 3.28, 2.09 and 1.26 along a; 1.94, 1.46 and 1.46 along c. Over all directions they range from 1.26 to 3.35.", "Debye temperature: 162 K, from a mean speed of 1.67 km/s, which is over the single crystal's directions and weights the slowest waves most.", "Cahill's model gives 0.34 W/(m K) at 300 K for the conductivity that its lattice would have as a glass, which is roughly the least that it could have.", "Slack's formula gives 3 W/(m K) at 300 K, for 5 atoms in the primitive cell and a Grüneisen parameter of 1.45, which is only guessed from Poisson's ratio, 0.24. No scattering of phonons was calculated."]}, "run_times": {"this_calculation": ["The learned potential PET-OMat, finite-difference Hessian to precondition DFT's relaxation, 5 runs (5 atoms): 9 to 12 s each on 4 vCPUs (AMD EPYC), summing to 56 s.", "VASP, OFR2 relaxation in a fixed cell for the elastic constants, 5 runs (5 atoms, 16×16×16 k-mesh): from 4.7 min (2 steps) to 42 min (3 steps) on 32 vCPUs (AMD EPYC), summing to 2.4 h.", "VASP, OFR2 single point for the elastic constants (5 atoms, 16×16×16 k-mesh): 5.0 min on 16 vCPUs (AMD EPYC).", "Together these used 78 vCPU-hours."]}}